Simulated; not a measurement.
{"formula": "C12H8Cl2FeO4S8", "space_group": "P-1", "property": "band gap and magnetic moments under pressure", "method": {"name": "r²SCAN+rVV10, from cells of slightly less and more volume with the shape and atoms relaxed, at 0 K", "program": "dft", "known_error": "In our tests of r²SCAN on nine mostly stiff crystals without moments, the gap's dE/d ln V was on average 1.0 eV from the measured one and its dE/dP 7 meV per GPa, though a soft crystal's error per GPa can be many times that, and those tests say nothing of a magnet's slopes."}, "notes": ["Its molecules, chains or layers are only weakly bound to one another, so the modulus, and any slope per GPa, is rough.", "The remaining notes are on the crystal's structure and ground state.", "Without a U, the gap in r²SCAN+rVV10 of a compound with moments on an open d shell can be several times too narrow.", "r²SCAN+rVV10 can choose the wrong magnetic order, or give one to a crystal that really has none."], "caution": "Some of these results are doubtful; see the notes after them.", "values": {"gap_slope_with_pressure_meV_per_GPa": 5.0, "gap_slope_with_log_volume_eV": -0.08, "least_direct_gap_slope_with_log_volume_eV": -0.08, "log_moment_slope_with_log_volume": 0.02, "hydrostatic_bulk_modulus_GPa": 15.2}, "structure": {"cell": {"a": 8.871, "b": 11.316, "c": 11.31, "alpha": 111.87, "beta": 103.59, "gamma": 100.62}, "sites": [["Fe", "2i", 0.1761, 0.376, 0.3509], ["H", "2i", 0.0376, 0.6144, 0.1276], ["H", "2i", 0.1248, 0.6839, 0.306], ["H", "2i", 0.1327, 0.4923, 0.771], ["H", "2i", 0.1541, 0.3363, 0.6727], ["H", "2i", 0.1666, 0.0877, 0.4871], ["H", "2i", 0.2261, 0.1641, 0.6661], ["H", "2i", 0.426, 0.2624, 0.5784], ["H", "2i", 0.4619, 0.1064, 0.5068], ["C", "2i", 0.0221, 0.6722, 0.223], ["C", "2i", 0.0456, 0.568, 0.5068], ["C", "2i", 0.1347, 0.3943, 0.7661], ["C", "2i", 0.1421, 0.181, 0.8718], ["C", "2i", 0.2563, 0.1032, 0.5803], ["C", "2i", 0.2779, 0.2903, 0.9328], ["C", "2i", 0.3466, 0.129, 0.0319], ["C", "2i", 0.3967, 0.9695, 0.7079], ["C", "2i", 0.4213, 0.0709, 0.1071], ["C", "2i", 0.4245, 0.1695, 0.5871], ["C", "2i", 0.4687, 0.9206, 0.225], ["C", "2i", 0.4873, 0.4912, 0.5615], ["O", "2i", 0.0072, 0.6667, 0.5749], ["O", "2i", 0.1494, 0.569, 0.449], ["O", "2i", 0.3447, 0.4408, 0.5517], ["O", "2i", 0.3867, 0.4719, 0.3387], ["S", "2i", 0.0414, 0.8416, 0.244], ["S", "2i", 0.1514, 0.052, 0.9186], ["S", "2i", 0.2273, 0.9381, 0.5732], ["S", "2i", 0.3088, 0.4358, 0.911], ["S", "2i", 0.3221, 0.9168, 0.0905], ["S", "2i", 0.3913, 0.8475, 0.7672], ["S", "2i", 0.4241, 0.7778, 0.2502], ["S", "2i", 0.439, 0.2855, 0.0508], ["Cl", "2i", 0.0251, 0.3427, 0.1442], ["Cl", "2i", 0.2093, 0.1716, 0.3011]], "relaxed_in": "r²SCAN+rVV10", "starting_structure": "a measured one from the Crystallography Open Database"}, "ground_state": {"method": "r²SCAN+rVV10", "program": "dft", "energy_above_hull_meV_per_atom": 231, "band_gap_eV": 0.14, "magnetic_order": "antiferromagnetic"}, "notes_on_the_results": {"notes": ["With 1% less and more volume (steps of 0.01 in ln V), and the shape and atoms relaxed, in the same magnetic order, the pressure changes by +0.16 and −0.15 GPa, which is a bulk modulus of 15.2 GPa. Each 1% of volume changes a by 0.13%, b by 0.38% and c by 0.41%, and the angles too.", "The r²SCAN+rVV10 gap changes by +1 meV when squeezed and by 0 meV when stretched, so dE/d ln V is −0.08 eV and dE/dP is 5.0 meV per GPa.", "The gap stays direct, so the least direct gap has nearly the same slope.", "The integral of the spin density's size, which is 0.14 μB per atom, changes by −0.01% when squeezed and by +0.02% when stretched, so d ln m/d ln V is 0.02.", "A slope of under 1 eV in the volume is within the method's error, so even its sign is unsure."]}, "run_times": {"this_property": ["r²SCAN+rVV10 relaxation in a fixed cell, 11 runs (70 atoms, 48 k-points, spin-polarised): from 3.9 min (3 steps) to 19 min (10 steps) on 16 vCPUs, summing to 1.9 h.", "r²SCAN+rVV10 single point with band energies, 3 runs (70 atoms, 48 k-points, spin-polarised): from 7.2 min (bands at 124 k-points) to 11 min (bands at 116 k-points) on 16 vCPUs (Intel Xeon), summing to 26 min.", "Together these used 37 vCPU-hours."]}}